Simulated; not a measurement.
{"step": "Ti(CH3)2Cp2* → Ti(CH3)2(Cp)* + (Cp)*", "covered_by": "N(CH3)2*, 7 in the cell, or 3.9 a nm²", "abbreviations": {"Cp": "cyclopentadienyl, C5H5"}, "face": "C54-TiSi₂(111)", "about": "Part of a network of reactions for the thermal atomic layer deposition of TiSi2 on itself. The slab was cut from the crystal at rev-vdW-DF2's lattice (a = 4.805, b = 8.267, c = 8.541 Å), and is 6.9 Å thick, with its lowest 42% of atoms held and Si outermost. In rev-vdW-DF2 it had the lowest surface energy of 26 endings of 9 low-index faces that aren't polar, each in its smallest cell, at chemical potentials midway between those of the film's equilibria with its two neighbouring solids. In rev-vdW-DF2's tests of this slab with Cl, CO and an adatom, a finer k-mesh than the energies' moved an energy of adsorption by up to 0.01 eV (1.1%), a wider cell (where the site was the same) by 0.006 eV (0.5%), and more held layers by 0.04 eV (3.5%), where the percentages are of those energies' mean size. The film is taken to be this form of the crystal, though it may grow in another, or be amorphous.", "method": "Plane-wave PAW DFT in our DFT code. rev-vdW-DF2 made the structures and vibrations, from starts that learned potentials proposed, and r²SCAN+rVV10, optB88-vdW and RPBE are single points on those structures. optB88-vdW is close kin to rev-vdW-DF2, so their agreement shows little. RPBE has no dispersion, so it binds large fragments too weakly, to the slab and to each other. A star marks what is adsorbed. Energies are electronic, with no zero-point energy unless they say so. PET-MAD ran with D3 dispersion. The slab is Ti32Si64, with its lowest 40 atoms held, in a cell of 1.82 nm² by 30 Å, with a dipole correction. Its k-mesh is 2×2 shifted for structures and 2×2 shifted for energies, which are extrapolated from a Gaussian smearing of 0.2 eV. Each energy had a search for lower electronic states. rev-vdW-DF2's also tested for a magnet, and the other methods have spin only where it found one. In a bond or a structure the slab's atoms are marked (s) and the layer's (l), and z is from the slab's highest atom under the layer alone. Atoms count as bonded within 1.22 times the sum of their covalent radii plus 0.1 Å, and hollows of different stacking aren't told apart. Wavenumbers are with the slab held still, so by the reduced mass the stretch of a bond to one of its atoms is too low, by up to about half where that atom is much the lighter. The layer is held still too, so the stretch of a heavy atom's bond to one of its light atoms can be several times too low. The layer's copies are spectators, and whatever the equation names is added to them. Every structure has that same count, which stay whole on the slab but are arranged anew, and its energy is taken against the layer alone, as its own search arranged it, which needn't be the lowest way. What is added can squeeze the spectators into the rest of a small cell, which can cost more than on a wide face at this coverage. Only a metal atom that is added, bare or in a complex, may bond to spectators, and not if one of its ligands is their like. Any other bond to one counts as another species, and so as another step. Whether such a layer would form, or last at a process's temperature, isn't tested here. Each reactant and product is at its lowest found, in a cell of its own with the whole layer. But Ti(CH3)2Cp2* was sought by landing the free molecule, so a lower form may lie behind a barrier. A path may pass through such a form, and the values still count from the given one.", "the_layer_alone_in_rev-vdW-DF2": {"copies_by_their_bonds": {"N to 1 Si and 1 Ti": 5, "N to 1 Si": 2}}, "search": "The learned potential PET-MAD began 64 scans, tried tops in 224 further arrangements of the spectators, and refined the lowest. DFT tried 1 of its lowest paths, and a lower one may exist. Moves between sites, of the spectators too, are taken to be faster than the step.", "known_errors": ["Against 15 barriers of small molecules on Ru, Rh, Ir and NiAl, derived from measurements (three are those of functionals that match molecular beams, one of them RPBE), the mean absolute error was 0.41 eV (46% of the mean size) in rev-vdW-DF2, 0.50 (55%) in r²SCAN+rVV10, 0.35 (39%) in optB88-vdW and 0.16 (18%) in RPBE. On average rev-vdW-DF2 put the 7 from the gas 0.56 eV (77%) too low, the 5 splittings on the surface 0.29 eV (31%) too low and the 3 recombinations 0.28 eV (22%) too high. In rev-vdW-DF2, 29 differences between them of over 0.2 eV (0.87 on average) were 58% off, and 86% had the right sign. So rev-vdW-DF2 missed our pass mark (0.2 eV and 25%, with differences under 50% off and 85% right in sign). RPBE met it. Trends between faces are barely tested. No measured case had a halogen, a precursor or a large ligand, or was on Mo or a silicide.", "In all 26 whole reactions that were checked against tabulated enthalpies (of metal halides, carbonyls and RuO₄), all four methods put the way from the gaseous precursor to the film too far uphill, by a mean 1.6 to 1.9 eV a molecule (47% to 57% of the mean size). Their spread doesn't show this error, and how it's shared among the steps is unknown.", "That check is of clean faces. Among spectators only two values were checked, water's binding among O on Ru and CO's barrier to burning among O on Rh (with 0.44 of a layer, against the measured 0.5), and the mean absolute error was 0.18 eV (20% of the mean size) in rev-vdW-DF2, 0.33 (37%) in r²SCAN+rVV10, 0.18 (21%) in optB88-vdW and 0.27 (30%) in RPBE. These are too few for a pass.", "A lower arrangement may exist. A fragment that is no step's reactant has seldom had such a start.", "Of 161 random states and tops on covered faces, a search twice as long from another seed found one lower by over 0.1 eV for 29 (18%), by 1.12 eV at most, and only a higher one for 25. It found one for 1 of the 2 that had none.", "In 14 random cases with no spin in the narrower cells, VASP's r²SCAN+rVV10 gave the saddles' heights over their two ends within 0.008 eV of this program's on average (1.0% of their mean size), and 0.04 eV at worst."], "outcome": "On the lowest proposed path DFT couldn't converge this step's saddle, so the barrier is only an estimate, which may be too high or too low. The top is no stationary point: DFT relaxed it with its reacting coordinates held where PET-MAD's path was highest, and with springs on any other bond within the adsorbate that was about to part. Its distances from the slab were held too, as a first relaxation slid away from that point or was otherwise unsound. ", "top_above_the_reactants_eV": {"clean": {"rev-vdW-DF2": 1.14, "r²SCAN+rVV10": 1.2, "optB88-vdW": 1.14, "RPBE": 1.54}}, "top_above_the_free_molecule_eV": {"clean": {"rev-vdW-DF2": 0.47, "r²SCAN+rVV10": 0.5, "optB88-vdW": 0.33, "RPBE": 1.91}}, "in_rev-vdW-DF2": {"apart": {"Ti(CH3)2Cp2*": "it lies clear of the slab"}, "at_the_top": {"bonds_to_the_slab_Å": {"C24–Si(s)": [2.07]}, "own_bonds_Å": {"Ti1–C2": 2.11, "Ti1–C6": 2.09, "Ti1–C10": 2.37, "Ti1–C12": 2.35, "C10–C12": 1.42, "Ti1–C14": 2.33, "C12–C14": 1.42, "Ti1–C16": 2.37, "C14–C16": 1.43, "Ti1–C18": 2.39, "C10–C18": 1.42, "C16–C18": 1.41, "C20–C22": 1.37, "C22–C24": 1.48, "C24–C26": 1.48, "C20–C28": 1.44, "C26–C28": 1.37}, "bader_charge_e": -0.64, "bader_charges_e": {"Ti1": 1.59, "C2": -0.49, "C6": -0.5, "C10": -0.17, "C12": -0.14, "C14": -0.17, "C16": -0.14, "C18": -0.13, "C20": -0.06, "C22": -0.07, "C24": -0.48, "C26": -0.06, "C28": -0.06}, "work_function_eV": {"the_layer_alone": 3.21, "with_it": 3.41}, "moment_of_the_cell_μB": 1.0, "wavenumbers_cm-1": "41i 19 25 38 44 51 53 71 73 83 88 100 123 136 139 159 186 237 247 287 303 316 339 349 500 507 564 568 598 600 622 691 725 775 786 789 804 812 830 834 851 871 876 883 890 962 999 1001 1014 1028 1054 1057 1073 1074 1086 1102 1124 1187 1250 1271 1354 1356 1359 1362 1374 1375 1377 1422 1426 1431 1522 2862 2876 2923 2943 2956 3009 3035 3088 3112 3125 3128 3138 3144 3152 3162 3167", "to_the_nearest_spectators_Å": ["H25–H(l) 1.99", "H27–H(l) 2.04", "C26–H(l) 2.26"], "structure_Å": "Ti1 0.00 0.00 6.39; C2 1.29 -0.73 4.89; H3 1.33 -1.83 4.99; H4 0.78 -0.50 3.93; H5 2.31 -0.34 4.83; C6 -1.12 -1.52 7.28; H7 -1.62 -1.98 6.40; H8 -0.36 -2.24 7.63; H9 -1.87 -1.39 8.07; C10 -0.63 2.22 5.88; H11 -1.19 2.44 4.97; C12 0.78 2.19 6.02; H13 1.51 2.36 5.23; C14 1.08 1.83 7.36; H15 2.07 1.72 7.79; C16 -0.16 1.68 8.06; H17 -0.27 1.39 9.10; C18 -1.21 1.92 7.14; H19 -2.27 1.84 7.35; C20 -3.66 3.03 3.44; H21 -4.17 3.84 3.96; C22 -2.98 3.13 2.26; H23 -2.88 4.02 1.64; C24 -2.49 1.80 1.86; H25 -1.40 1.71 1.69; C26 -2.92 0.92 2.96; H27 -2.68 -0.14 3.05; C28 -3.61 1.66 3.89; H29 -4.05 1.28 4.81; Si(s) -2.92 1.63 -0.16; H(l) -0.42 3.43 1.91; H(l) -2.05 -2.00 2.50; H(l) -5.00 0.20 2.40"}}, "notes": ["In RPBE the reactant lies above the free molecule at this structure, so barriers and rates from that state mean little there."], "run_times": ["a search for a fragment's layers with the learned potential PET-MAD (222 atoms): 10,465 s on 16 vCPUs (Intel Xeon).", "anneals by molecular dynamics, and relaxations with a learned potential, and not DFT (159 atoms): 111 s on one shared H100.", "relaxations with a learned potential, and not DFT (159 atoms): 2 s on one shared H100.", "rev-vdW-DF2 relaxation of a slab in our DFT code, 5 runs (159 atoms): 265 to 715 s each on 16 vCPUs (AMD EPYC, Intel Xeon).", "rev-vdW-DF2 single point on a slab in our DFT code, with a search for lower electronic states, 4 runs (159 to 188 atoms): 45 to 308 s each on 16 vCPUs (AMD EPYC).", "a search for a fragment's poses with the learned potential PET-MAD (125 atoms): 930 s on 16 vCPUs (AMD EPYC).", "a search for a step's saddles with the learned potential PET-MAD, 2 runs (125 to 188 atoms): 2,560 to 16,566 s each on 16 vCPUs (AMD EPYC, Intel Xeon).", "a search for a fragment's poses among spectators with the learned potential PET-MAD (188 atoms): 947 s on 16 vCPUs (AMD EPYC).", "rev-vdW-DF2 search for a saddle and its ends in our DFT code, with the learned potential PET-MAD choosing the steps (188 atoms): 5,945 s on 16 vCPUs (Intel Xeon).", "r²SCAN+rVV10 single point on a slab in our DFT code, with a search for lower electronic states, 2 runs (159 to 188 atoms): 150 to 751 s each on 16 vCPUs (AMD EPYC, Intel Xeon).", "optB88-vdW single point on a slab in our DFT code, with a search for lower electronic states, 2 runs (159 to 188 atoms): 100 to 356 s each on 16 vCPUs (Intel Xeon).", "RPBE single point on a slab in our DFT code, with a search for lower electronic states, 2 runs (159 to 188 atoms): 39 to 601 s each on 16 vCPUs (AMD EPYC, Intel Xeon).", "rev-vdW-DF2 relaxation of a held top in our DFT code, with the learned potential PET-MAD choosing the steps (188 atoms): 923 s on 16 vCPUs (Intel Xeon).", "rev-vdW-DF2 force constants of an adsorbate by finite differences in our DFT code, 5 runs (188 atoms): 2,622 to 5,612 s each on 16 vCPUs (Intel Xeon)."]}